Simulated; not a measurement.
{"material": "amorphous Si₅₁Al₃₄La₁₅ oxynitride with 39% N", "family": "silicate glasses and oxynitrides", "design": {"base": "Si", "second": "La", "second_percent": 15, "third": "Al", "third_percent": 34, "fourth": null, "fourth_percent": 0, "nitrogen": 39}, "nominal_atomic_percent": {"Al": 13.77, "La": 6.08, "N": 23.2, "O": 36.29, "Si": 20.66}, "method": "One cell of this glass, which learned potentials quenched from the melt and DFT then relaxed. One cell's values scatter about the glass's. Springs kept the hot anions from pairing. So fast a quench leaves more disorder than a real glass has, and the composition may really crystallise or unmix. VASP then calculated the cells in r²SCAN+rVV10 at one k-point, without spin. A cell counts as relaxed if no force is over 0.15 eV/Å. A learned potential proposes how the ions follow a strain or a field, and directions in which it slides are pinned. That can leave one cell's modulus a fifth too high. The moduli are Voigt's averages, an upper bound. Neighbours are counted within 1.32 times the cation's usual distance to its three nearest anions, and their means are over the cations. The mean bond length averages each kind of bond's median. The formation energy is from the elements' crystals and molecules, whose runs had their own cutoff and k-meshes, with no correction. The electrons' responses are plain r²SCAN's. The spectrum is of independent electrons on a finer mesh, with the empty bands raised by HSE06's shift. Tauc's line is fitted where α is 30,000 to 200,000 per cm, and no gap is given where it ends well below the cells' lowest transitions. The index is at 633 nm, from ε∞ in a finite field, with that spectrum's dispersion.", "check_against_measurements": {"summary": "Against measurements on dense films and bulk glasses of oxides and oxynitrides, this method's mean error, and its root-mean-square error in a change, were: density 1% low and 5% (45 cases); Young's modulus 18% low and 21% (29 cases); index 1% high and 3% (34 cases); dielectric constant κ 3% low and 37% (76 cases); Tauc gap 13% low and 23% (31 cases, and 1 with no value). Over amorphous materials of all sorts, they were 1% high and 2% for 50 bond lengths, and 1% high and 13% for 53 coordination numbers. No formation energy or thermal conductivity was compared.", "properties": {"density": {"bar": "met", "least_change_taken_as_resolved": "12%"}, "Young's modulus": {"bar": "missed, with an error in a change of 21% (23% among films), against a bar of 11% and 64% for predicting no change", "least_change_taken_as_resolved": "26%"}, "refractive index": {"bar": "missed, with an error in a change of 4.1% among films, against a bar of 3.5% and 19% for predicting no change", "least_change_taken_as_resolved": "7%"}, "dielectric constant κ": {"bar": "missed, with an error in a change of 37% (45% among films), against a bar of 15% and 90% for predicting no change", "least_change_taken_as_resolved": "45%"}, "Tauc gap": {"bar": "missed, with an error in a change of 23%, against a bar of 9% and 39% for predicting no change", "least_change_taken_as_resolved": "26%"}, "mean bond length": {"bar": "missed, with an error in a change of 2.7% among films, against a bar of 2% and 22% for predicting no change", "least_change_taken_as_resolved": "4%"}, "mean coordination number": {"bar": "missed, with an error in a change of 13% (15% among films), against a bar of 10% and 69% for predicting no change", "least_change_taken_as_resolved": "17%"}}}, "atoms_in_the_cell": {"Al": 14, "La": 6, "N": 22, "O": 35, "Si": 19}, "density_g_per_cm3": 3.81, "youngs_modulus_gpa": 154.752, "mean_coordination": 4.641, "mean_bond_length_angstrom": 1.966, "formation_energy_ev_per_atom": -2.455, "static_dielectric_constant": 11.967, "refractive_index": 1.897, "tauc_gap_ev": 4.688, "bulk_modulus_gpa": 115.499, "shear_modulus_gpa": 60.607, "electronic_dielectric_constant": 3.518, "hse06_gap_between_levels_at_gamma_ev": 4.811, "failures": [], "structure_from_the_learned_potential": {"cubic_cell_side_angstrom": 10.452, "positions_angstrom": {"Al": [[9.763, 8.824, 9.212], [5.74, 0.13, 1.196], [4.094, 10.331, 3.821], [5.44, 9.003, 6.41], [6.216, 8.36, 3.653], [5.423, 4.188, 6.427], [0.171, 6.692, 4.491], [8.824, 0.339, 7.905], [3.847, 2.971, 2.029], [0.378, 8.696, 6.771], [0.409, 1.722, 6.294], [2.485, 5.15, 5.444], [0.251, 7.444, 1.292], [9.246, 5.039, 2.668]], "La": [[3.499, 6.323, 1.688], [2.92, 10.012, 8.254], [7.14, 1.355, 4.518], [0.523, 10.026, 3.933], [2.683, 3.493, 8.649], [7.237, 5.699, 9.219]], "N": [[7.658, 2.157, 2.156], [8.984, 1.561, 6.464], [0.795, 5.646, 5.962], [6.503, 2.65, 6.884], [8.918, 8.976, 7.549], [7.346, 4.919, 2.376], [6.967, 8.993, 5.32], [10.145, 0.177, 9.162], [2.694, 5.875, 8.415], [4.869, 8.067, 7.992], [9.087, 4.301, 0.682], [8.751, 4.395, 6.644], [1.513, 2.172, 4.798], [2.081, 0.26, 0.06], [6.451, 4.77, 5.011], [9.322, 7.98, 0.294], [4.837, 6.709, 10.139], [9.861, 8.22, 5.246], [0.068, 5.118, 8.773], [4.234, 8.946, 4.977], [5.321, 5.104, 7.965], [4.967, 1.731, 1.288]], "O": [[2.145, 4.714, 3.788], [8.693, 3.098, 8.801], [2.172, 8.397, 6.608], [10.441, 6.403, 2.647], [3.663, 6.396, 5.602], [1.83, 7.65, 4.151], [0.766, 10.442, 6.432], [4.728, 4.293, 2.844], [6.969, 8.109, 10.024], [8.788, 0.163, 3.357], [0.704, 3.208, 7.21], [5.438, 6.739, 3.301], [5.617, 10.007, 2.915], [8.93, 5.79, 4.359], [0.691, 7.878, 8.529], [2.676, 0.036, 2.835], [3.452, 8.532, 1.363], [6.556, 3.622, 0.023], [7.78, 6.758, 6.523], [4.264, 1.494, 4.602], [5.184, 0.188, 7.139], [0.639, 2.639, 9.96], [7.422, 8.083, 2.356], [2.164, 2.75, 2.238], [3.89, 3.791, 0.298], [10.112, 0.975, 1.311], [3.631, 3.724, 5.952], [2.867, 1.577, 7.035], [5.06, 9.761, 10.215], [7.262, 0.758, 8.629], [10.199, 3.626, 3.247], [0.944, 8.958, 1.832], [4.905, 2.065, 8.989], [7.61, 10.222, 0.971], [1.399, 6.574, 0.254]], "Si": [[4.317, 6.376, 8.486], [3.079, 2.16, 5.529], [1.3, 3.332, 3.478], [5.164, 2.767, 0.006], [9.876, 3.778, 9.761], [8.609, 0.844, 1.883], [5.98, 1.369, 7.911], [7.88, 8.51, 0.907], [7.637, 3.626, 1.337], [2.989, 7.837, 5.299], [10.427, 4.691, 7.033], [5.363, 8.265, 9.668], [1.247, 6.39, 9.078], [6.019, 5.178, 3.389], [0.538, 0.973, 10.357], [8.344, 8.287, 6.08], [7.932, 5.421, 5.562], [8.209, 2.89, 7.208], [2.364, 9.705, 1.4]]}}, "structure_relaxed_by_dft": {"cubic_cell_side_angstrom": 10.443, "positions_angstrom": {"Al": [[9.752, 8.808, 9.202], [5.737, 0.135, 1.199], [4.092, 10.327, 3.813], [5.423, 8.997, 6.4], [6.222, 8.354, 3.638], [5.417, 4.19, 6.423], [0.166, 6.683, 4.482], [8.811, 0.335, 7.904], [3.831, 2.974, 2.029], [0.368, 8.689, 6.765], [0.406, 1.713, 6.285], [2.488, 5.145, 5.425], [0.255, 7.434, 1.292], [9.233, 5.039, 2.661]], "La": [[3.501, 6.313, 1.7], [2.904, 9.997, 8.24], [7.106, 1.336, 4.548], [0.531, 10.003, 3.936], [2.676, 3.494, 8.647], [7.23, 5.701, 9.29]], "N": [[7.648, 2.159, 2.187], [8.973, 1.552, 6.462], [0.797, 5.634, 5.947], [6.493, 2.648, 6.871], [8.921, 8.962, 7.535], [7.331, 4.936, 2.348], [6.954, 8.991, 5.308], [10.125, 0.168, 9.167], [2.704, 5.869, 8.415], [4.852, 8.066, 7.979], [9.08, 4.3, 0.686], [8.747, 4.388, 6.631], [1.519, 2.167, 4.789], [2.084, 0.266, 0.048], [6.447, 4.766, 5.001], [9.31, 7.944, 0.283], [4.864, 6.707, 10.124], [9.848, 8.218, 5.226], [0.08, 5.11, 8.769], [4.211, 8.95, 4.974], [5.339, 5.1, 7.968], [4.946, 1.726, 1.3]], "O": [[2.148, 4.708, 3.768], [8.686, 3.102, 8.797], [2.151, 8.367, 6.596], [10.431, 6.396, 2.642], [3.665, 6.39, 5.599], [1.833, 7.631, 4.131], [0.785, 10.434, 6.436], [4.718, 4.288, 2.854], [6.973, 8.131, 10.0], [8.785, 0.161, 3.379], [0.698, 3.196, 7.2], [5.431, 6.742, 3.303], [5.614, 9.992, 2.913], [8.915, 5.792, 4.347], [0.701, 7.871, 8.531], [2.68, 0.04, 2.823], [3.453, 8.523, 1.351], [6.555, 3.586, 0.027], [7.78, 6.757, 6.513], [4.271, 1.491, 4.609], [5.185, 0.189, 7.122], [0.64, 2.635, 9.951], [7.415, 8.07, 2.338], [2.141, 2.752, 2.21], [3.888, 3.796, 0.296], [10.108, 0.978, 1.323], [3.627, 3.725, 5.944], [2.873, 1.584, 7.044], [5.06, 9.768, 10.202], [7.254, 0.761, 8.625], [10.18, 3.628, 3.254], [0.943, 8.956, 1.815], [4.889, 2.064, 8.977], [7.617, 10.223, 0.978], [1.407, 6.565, 0.264]], "Si": [[4.327, 6.368, 8.472], [3.078, 2.158, 5.531], [1.294, 3.325, 3.468], [5.15, 2.752, 0.012], [9.871, 3.778, 9.755], [8.606, 0.852, 1.906], [5.97, 1.37, 7.901], [7.882, 8.513, 0.895], [7.631, 3.615, 1.345], [2.984, 7.83, 5.291], [10.422, 4.684, 7.025], [5.36, 8.272, 9.648], [1.257, 6.382, 9.076], [6.014, 5.178, 3.384], [0.536, 0.971, 10.35], [8.334, 8.282, 6.065], [7.925, 5.418, 5.556], [8.199, 2.891, 7.207], [2.367, 9.704, 1.388]]}}, "run_times": ["melt and quench on the learned potential PET-MAD-S 1.6 (with VASP's single points, to correct its pressure), 6 runs (96 to 101 atoms): 5,783 to 7,883 s each on 4 vCPUs (AMD EPYC).", "r²SCAN+rVV10 relaxation in VASP, 6 runs (96 to 101 atoms): 397 to 1,462 s each on 16 vCPUs (AMD EPYC).", "r²SCAN response to a field in VASP, 4 runs (96 to 101 atoms): 1,432 to 2,397 s each on 16 vCPUs (AMD EPYC).", "r²SCAN+rVV10 force constants in VASP, 4 runs (96 to 101 atoms): 665 to 2,652 s each on 16 vCPUs (AMD EPYC, Intel Xeon).", "r²SCAN+rVV10 elastic constants in VASP, 6 runs (96 to 101 atoms): 806 to 1,992 s each on 16 vCPUs (AMD EPYC, Intel Xeon).", "HSE06 levels in VASP, 4 runs (96 to 101 atoms): 169 to 284 s each on 16 vCPUs (AMD EPYC).", "r²SCAN optical spectrum in VASP, 4 runs (96 to 101 atoms): 572 to 1,097 s each on 16 vCPUs (AMD EPYC)."]}